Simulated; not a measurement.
{"defect": "interstitial H", "place": "10.4 Å from the electrode's outer plane at interface 2 and 0.5 Å from the boundary between the oxides, in the amorphous SiO₂", "stack": "amorphous HfO₂ and amorphous SiO₂ between TiN(001) electrodes with 1.7 more O per nm²", "series": ["Interstitial H, in a stack of amorphous HfO₂ and amorphous SiO₂ between TiN(001) electrodes with 1.7 more O per nm², by its depth", "Interstitials beside the boundary between the oxides, in the film of interface 2, in a stack of amorphous HfO₂ and amorphous SiO₂ between TiN(001) electrodes with 1.7 more O per nm², by the element"], "model": "The clean cell has 311 atoms and an area of 116 Å², with sides of 10.8 and 10.8 Å. It repeats the electrode and the oxide with no vacuum, so it's a shorted capacitor with two interfaces, whose outer planes of metal are 23.0 Å apart. The amorphous HfO₂ lies at interface 1 and reaches 12.2 Å from it, and the amorphous SiO₂ at interface 2. The electrode is 5 atomic planes of rock-salt TiN(001). It has r²SCAN's lattice. The oxide has 2 O atoms beyond its formula for each interface. So thin a glass lies partly in layers along the electrodes. The clean stack has fields of its own, which a charged defect feels: its bands fall towards the boundary between the oxides from both sides, by about 1.2 eV through the SiO₂. The learned potential PET-MAD melted the oxide and cooled it over 19 ps to its bulk's density, with springs that kept the electrode whole, the silica fully bonded and the layers from mixing. r²SCAN took the lowest of 3 such stacks, tried 56 local disturbances on it (none of the last round lowered it by over 0.06 eV), and relaxed its atoms and period. It is one model, and a real interface has many structures. A barrier comes from a straight line through the oxide's inner potentials, extended towards the metal, though in a glass they can bend. ", "method": "Plane-wave PAW DFT, with waves that fade out about a cutoff of 510 eV and end at 561, a shifted 2×2×1 k-mesh and 0.2 eV of Gaussian smearing, extrapolated to none. The meta-GGA r²SCAN and the screened hybrid HSE06 each relaxed all the atoms, and the meta-GGA LAK is a single point on r²SCAN's structures. Each functional's last run had a search for lower electronic states, and a free spin unless a note says otherwise. A hybrid gives the oxide the widest gap of these, and is the least suited to the metal. The learned potential PET-MAD relaxed 56 starts at this site. r²SCAN relaxed 8 of the resulting forms, and then the lowest with its ions moved as for a higher and a lower charge. HSE06 began from r²SCAN's lowest, from any near rival of another charge, and with those moves if a level lay near the Fermi level. Before r²SCAN's lowest form was chosen, another learned potential relaxed 64 distortions of the best so far, which gave no new form to try. The lattice is the clean stack's. Every formation energy includes r²SCAN's step to a 4×4×1 mesh, which is +0.01 eV. The oxide's band edges are its bulk's in the same functional, lined up by the potential at its inner atoms. A glass's lie in the tails of its bands. The cell is neutral, so any charge on the defect comes from the electrodes, whose Fermi level sets it. Every value is for this cell's 8.6 × 10¹³ defects per cm², with no correction to a lone defect. Inside the oxide that density favours smaller charges, lowers a positive defect's levels and raises a negative one's. No value has vibrations or temperature.", "known_errors": "Against 10 measured barriers for electrons, in stacks with stoichiometric interfaces, HSE06 was 1.34 eV off on average (42% of their size), mostly too low. That failed our check, as it did no better between like cases than predicting no change. Against 8 measured barriers for electrons, in stacks with oxidised interfaces, HSE06 was 0.80 eV off on average (25% of their size), mostly too low. That failed our check, as it did no better between like cases than predicting no change. A defect's shift of the barrier had the measured sign in 9 of 9 cases in HSE06, as a median over sites, though 7 of those medians were under 0.1 eV. No formation energy or size of a shift was checked. Where this model's barriers differ from a real gate's, a defect inside the oxide can take another charge there, and its energy differs by about its charge times that. In r²SCAN, doubling the cell's area (at one k-point) lowered the formation energies of charged defects inside the oxide by 0.07 to 0.21 eV in HfO₂ (four cases, averaging 3.5% of their mean size) and by 0.4 to 0.5 eV in SiO₂ (three, 23%). It moved two in amorphous Al₂O₃ by −0.1 and +0.7 eV, the second of which had rebuilt the small cell's glass, and two at an interface by up to 0.06 eV. A harder search, from other random starts, agreed within 0.02 eV in 22 of 23 sampled cases, and lowered one O vacancy in a glass by 1.4 eV (23%). Both used only PET-MAD. Further starts from another learned potential lowered 5 of 50 cases by over 0.1 eV, by a median of 0.4 eV (19%) and up to 4.8, and the method says whether this case had those. No search annealed, so a lower form can still be missed, above all in a glass.", "notes": ["In HSE06 and r²SCAN the bonding also changed over 5 Å from the defect (14 bonds), which is particular to this model, and the bands' shifts include that dipole. Atoms there moved by up to 0.8 Å, so in another cell the energy could differ by half an eV or more.", "Only places within 3 to 4 Å of one void were tried, and in a glass a search from 1 Å away has ended half an eV apart."], "conventions": "A formation energy exchanges atoms with H₂ molecules. Edges and peaks count from the Fermi level, and the near atoms' places from the defect, with z rising through the oxide from interface 1 to 2. The barrier runs from the Fermi level to the oxide's conduction edge, and HSE06's is for its own relaxed stack. The bands' shift fades towards a far electrode because the two are shorted. A peak is one in the density of Kohn–Sham states on the oxide's atoms near the defect, between −5 and +2.8 eV, and isn't a charge transition level. An orbital of both spins that lay wholly on those atoms would count as two states. The defect's charge state counts from the clean site, and is inferred from the count of electrons, the spin and the electrode's gain of Bader electrons, where those agree. Other charge states are given if they were found within 0.7 eV in r²SCAN, or 0.35 in HSE06. The electrode's gain is a tenth to four fifths of the charge, since the oxide's polarisation offsets part of it, and its outer layer can take part.", "formation_energy_eV": {"HSE06": 0.35, "LAK": 0.27, "r²SCAN": 0.35}, "inferred_charge_state": {"HSE06": "−1", "LAK": "−1", "r²SCAN": "−1"}, "other_charge_states_found_eV_higher": {"LAK": {"+1": 0.78}, "r²SCAN": {"+1": 0.62}}, "electron_barrier_of_the_clean_interface_eV": {"HSE06": 2.99, "LAK": 2.54, "r²SCAN": 2.8}, "agreement_of_the_functionals": {"formation_energy": "the same sign in all, with a spread of 0.08 eV, or 25% of its mean size"}, "relaxed_structure": {"HSE06": {"bonds_angstrom": {"H312": {"Si273": 1.47}}, "new_bonds_between_host_atoms_angstrom": {"Hf136–O194": 2.09, "Hf136–O197": 2.81, "Hf137–O178": 2.45, "Hf148–O198": 2.47, "O154–Hf218": 2.72, "O179–Hf199": 2.25, "Hf200–O202": 2.44}, "broken_bonds_angstrom": {"N111–Hf199": 3.28, "Hf133–O141": 3.14, "Hf136–O142": 3.56, "Hf136–O179": 3.13, "Hf149–O198": 3.31, "O183–Hf200": 3.16, "O192–Hf204": 3.07, "O203–Hf227": 3.35, "O263–Si273": 2.56}, "largest_move_of_a_host_atom_angstrom": {"within 5 Å": 0.94, "beyond": 0.76}, "near_atoms_angstrom": {"H312": [0.0, 0.0, 0.0], "Si273": [0.83, 0.78, 0.92], "O263": [-0.2, 2.05, -1.05], "O176": [1.35, -0.41, 1.9], "O284": [-0.03, 1.72, 1.93], "O170": [2.12, 1.52, 0.28], "O271": [0.34, -2.67, 0.88], "O212": [1.91, -0.03, -2.22], "Hf226": [0.41, 1.19, -2.68], "Si299": [1.08, -1.96, 2.15], "Hf190": [-1.99, 2.7, -1.15], "O157": [-0.58, -0.36, -3.52], "Si294": [-1.43, 2.46, 2.2], "O168": [-3.37, 1.05, -0.75], "O150": [-2.8, -1.21, -1.98], "O291": [-2.06, 2.91, 0.8], "Si290": [-0.31, -3.98, 0.21]}}, "r²SCAN": {"bonds_angstrom": {"H312": {"Si273": 1.47}}, "new_bonds_between_host_atoms_angstrom": {"Hf131–O212": 2.76, "Hf137–O178": 2.45, "Hf148–O198": 2.47, "O179–Hf199": 2.26, "Hf200–O202": 2.38}, "broken_bonds_angstrom": {"N111–Hf199": 3.29, "Hf133–O141": 3.14, "Hf136–O142": 3.61, "Hf136–O179": 3.05, "Hf149–O198": 3.3, "O183–Hf200": 3.19, "O192–Hf204": 3.07, "O203–Hf227": 3.37, "O263–Si273": 2.56}, "largest_move_of_a_host_atom_angstrom": {"within 5 Å": 0.91, "beyond": 0.79}}}, "other_minima_without_the_electronic_search": {"HSE06": [{"eV_higher": 0.54, "bonded_to": "one O"}], "r²SCAN": [{"eV_higher": 0.62, "bonded_to": "one O"}, {"eV_higher": 0.8, "bonded_to": "one O"}, {"eV_higher": 1.92, "bonded_to": "nothing", "spin_in_the_oxide_muB": 1.0}, {"eV_higher": 2.63, "bonded_to": "one O"}]}, "electrons": {"HSE06": {"oxide_edges_nearest_the_defect_in_the_clean_stack_eV": {"valence": -5.58, "conduction": 1.89}, "those_edges_as_the_layer_of_defects_shifts_them_eV": {"valence": -5.51, "conduction": 1.96}, "peaks_that_it_adds_in_that_gap": [{"eV": -4.84, "state": "filled", "states_on_the_near_atoms": 3.1, "mostly_on": ["O170", "O291", "O284", "O263"]}, {"eV": -4.38, "state": "filled", "states_on_the_near_atoms": 1.8, "mostly_on": ["H312", "O263", "O176"]}], "bader_electrons_gained_by_the_electrode": -0.51, "bader_charges": {"H312": -0.71, "Si273": 3.22}, "their_changes_from_the_clean_stack": {"Si273": -0.11}, "spin_on_the_near_atoms_muB": 0.0, "shift_of_the_oxide's_bands_eV_by_distance_from_that_interface": {"4 Å": 0.07, "8 Å": 0.17, "12 Å": 0.01, "16 Å": -0.03, "18 Å": 0.1}}, "LAK": {"oxide_edges_nearest_the_defect_in_the_clean_stack_eV": {"valence": -4.85, "conduction": 1.37}, "those_edges_as_the_layer_of_defects_shifts_them_eV": {"valence": -4.69, "conduction": 1.53}, "peaks_that_it_adds_in_that_gap": [{"eV": -4.01, "state": "filled", "states_on_the_near_atoms": 5.3, "mostly_on": ["O170", "O263", "O291", "H312"]}], "bader_electrons_gained_by_the_electrode": -0.52, "bader_charges": {"H312": -0.74, "Si273": 3.28}, "their_changes_from_the_clean_stack": {"Si273": -0.1}, "spin_on_the_near_atoms_muB": 0.0, "shift_of_the_oxide's_bands_eV_by_distance_from_that_interface": {"4 Å": 0.1, "8 Å": 0.22, "12 Å": 0.09, "16 Å": 0.0, "18 Å": 0.1}}, "r²SCAN": {"oxide_edges_nearest_the_defect_in_the_clean_stack_eV": {"valence": -4.71, "conduction": 1.66}, "those_edges_as_the_layer_of_defects_shifts_them_eV": {"valence": -4.54, "conduction": 1.82}, "peaks_that_it_adds_in_that_gap": [{"eV": -3.87, "state": "filled", "states_on_the_near_atoms": 5.1, "mostly_on": ["O170", "O263", "O291", "H312"]}], "bader_electrons_gained_by_the_electrode": -0.51, "bader_charges": {"H312": -0.72, "Si273": 3.24}, "their_changes_from_the_clean_stack": {"Si273": -0.1}, "spin_on_the_near_atoms_muB": 0.0, "shift_of_the_oxide's_bands_eV_by_distance_from_that_interface": {"4 Å": 0.1, "8 Å": 0.22, "12 Å": 0.1, "16 Å": 0.01, "18 Å": 0.09}}}, "run_times": ["search of the defect's forms with the learned potential PET-MAD, 2 runs (312 atoms): 829 to 952 s each on 16 vCPUs (AMD EPYC).", "relaxation with r²SCAN, 2 runs (311 atoms): 142 to 1,245 s each on 16 vCPUs (AMD EPYC).", "single point with r²SCAN, 5 runs (311 to 312 atoms): 354 to 970 s each on 32 vCPUs (AMD EPYC).", "relaxation with r²SCAN, 10 runs (312 atoms): 558 to 1,374 s each on 32 vCPUs (AMD EPYC, Intel Xeon).", "relaxations with a learned potential, and not DFT (312 atoms): 14 s on one shared H100.", "single point with HSE06 (311 atoms): 339 s on one H100.", "relaxation with HSE06 (311 atoms): 56 s on one H100.", "single point with HSE06, 2 runs (311 to 312 atoms): 262 to 295 s each on one H200.", "relaxation with HSE06, 3 runs (311 to 312 atoms): 83 to 91 s each on one H200.", "single point with LAK, 3 runs (311 to 312 atoms): 738 to 1,557 s each on 32 vCPUs (AMD EPYC, Intel Xeon)."]}